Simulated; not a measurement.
{"formula": "Sr2MnCrO6", "space_group": "P4/mmm", "property": "electric field gradients and quadrupole couplings", "method": {"name": "r²SCAN+U (U = 1.7 eV on Mn and 1 eV on Cr)", "program": "dft", "known_error": "In our tests on 74 crystals, none a known magnet or with a U, 83 quadrupole couplings lay typically 10% from the measured ones, but small ones can be far off, and in four salts with nearly degenerate d orbitals Fe's Mössbauer splittings were mostly 1.6 to 3 times too large."}, "notes": ["The gradients are for atoms at rest. Vzz is the tensor's principal value of largest size. A coupling is the size of eQVzz/h, for the isotope's tabulated quadrupole moment Q (Stone, IAEA, INDC(NDS)-0833, 2021). A site's number counts its element's sites in the structure's order.", "The gradients are those of the magnetic state, whose order, uneven filling of the orbitals or slight distortion can give a site a gradient or an asymmetry that the structure's symmetry forbids. Where it makes a site's atoms differ, the largest is given. An NQR line leaves out the hyperfine field of that order, which would split it.", "The remaining notes are on the crystal's structure and ground state.", "r²SCAN+U can choose the wrong magnetic order, or give one to a crystal that really has none."], "caution": "Some of these results are doubtful; see the notes after them.", "structure": {"cell": {"a": 5.4, "c": 3.788}, "sites": [["Sr", "2e", 0, 0.5, 0.5], ["Mn", "1a", 0, 0, 0], ["Cr", "1c", 0.5, 0.5, 0], ["O", "1b", 0, 0, 0.5], ["O", "1d", 0.5, 0.5, 0.5], ["O", "4j", 0.248, 0.248, 0]], "relaxed_in": "r²SCAN+U (U = 1.7 eV on Mn and 1 eV on Cr)", "starting_structure": "a calculated one from the Materials Project"}, "values": {"sites": {"Sr": {"Vzz_1e21_V_per_m2": 1.61, "asymmetry": 0.01, "isotope": "87Sr", "quadrupole_coupling_size_MHz": 11.9, "highest_NQR_line_MHz": 1.98}, "Mn": {"Vzz_1e21_V_per_m2": 0.7, "asymmetry": 0.0, "Vzz_axis": "along c (towards a neighbouring O)", "isotope": "55Mn", "quadrupole_coupling_size_MHz": 5.59, "highest_NQR_line_MHz": 1.68}, "Cr": {"Vzz_1e21_V_per_m2": 0.84, "asymmetry": 0.0, "isotope": "53Cr", "quadrupole_coupling_size_MHz": 3.04, "highest_NQR_line_MHz": 1.52}, "O1": {"Vzz_1e21_V_per_m2": 11.9, "asymmetry": 0.0, "isotope": "17O", "quadrupole_coupling_size_MHz": 7.37, "highest_NQR_line_MHz": 2.21}, "O2": {"Vzz_1e21_V_per_m2": 5.42, "asymmetry": 0.0, "isotope": "17O", "quadrupole_coupling_size_MHz": 3.35, "highest_NQR_line_MHz": 1.01}, "O3": {"Vzz_1e21_V_per_m2": 9.8, "asymmetry": 0.02, "isotope": "17O", "quadrupole_coupling_size_MHz": 6.07, "highest_NQR_line_MHz": 1.82}}}, "ground_state": {"method": "r²SCAN+U", "program": "dft", "energy_above_hull_meV_per_atom": 39, "magnetic_order": "ferrimagnetic"}, "notes_on_the_results": {"notes": ["By Löwdin's projections, Mn's d orbitals hold 4.99 electrons, and dxy + dx²−y² − (dxz + dyz)/2 − dz² is +0.01, with z along the axis of Vzz. These counts move charge from anions to cations, so they compare only between sites with like neighbours, and to about 0.03 electron. A positive imbalance makes Vzz more positive, but uneven p orbitals, which aren't counted, often outweigh it.", "At Sr, Cr, O1, O2 and O3, a coarser mesh of k-points may change the gradient by up to a quarter, or by 0.04 × 10²¹ V/m² where it is small.", "The remaining notes are on the crystal's structure and ground state.", "The Cr ions lie on a symmetry axis and, by a rough count from the net moment, may have their d level partly filled, and no run started from a Jahn–Teller distortion that alternates from ion to ion. So r²SCAN+U could have missed a gap that needs such a distortion, or an order of the orbitals or charges.", "The electrons with a U may settle in several states, and this is the lowest that a search found in this cell.", "The crystal comes out as a metal with its U, which suits insulators: a U favours moments, and an order of charges or orbitals that would open a gap can be missed."]}, "run_times": {"this_property": ["r²SCAN+U single point with electric field gradients, 2 runs (10 atoms, spin-polarised): 29 s (1,764 k-points) and 57 s (3,564 k-points) on 16 vCPUs (AMD EPYC).", "r²SCAN+U single point (10 atoms, 784 k-points, spin-polarised): 70 s on 4 vCPUs (AMD EPYC).", "Together these used 28 vCPU-minutes."]}}